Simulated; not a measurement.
{"formula": "Co2SbTe3", "space_group": "Pm", "property": "plasma frequency and Fermi velocity", "method": {"name": "r²SCAN", "program": "The DFT code and BoltzTraP2 26.3.1", "known_error": "In our tests on 28 metals, its plasma frequencies missed the measured ones by 13% in the median and were mostly too high, most of all in the magnets Fe and FeSn, at 1.7 and 2.6 times the measured."}, "notes": ["BoltzTraP2 interpolated the bands from 1152 irreducible k-points. The sums over the Fermi surface are at 300 K, without spin–orbit coupling. The plasma frequency is Drude's, unscreened. All electrons are taken to have one mean free path λ, which isn't calculated. Correlations that make electrons heavier are left out.", "These are the figures of the magnetic order that is given, and can change much with that order.", "The remaining notes are on the crystal's structure and ground state.", "r²SCAN can give a metal moments that are too large, or that the real one lacks, and can choose the wrong order."], "values": {"plasma_frequency_eV": 2.83, "rms_fermi_velocity_1e5_m_per_s": 4.6, "resistivity_times_mean_free_path_1e-16_ohm_m2": 30.4, "lowest_plasma_frequency_eV": 2.6, "highest_plasma_frequency_eV": 3.05, "resistivity_times_mean_free_path_along_best_axis_1e-16_ohm_m2": 26.4, "resistivity_times_mean_free_path_along_worst_axis_1e-16_ohm_m2": 36.5, "spin_polarisation_of_current_percent": 96}, "structure": {"cell": {"a": 5.285, "b": 3.911, "c": 6.265, "beta": 90.42}, "sites": [["Co", "1a", 0, 0, 0], ["Co", "1b", 0.499, 0.5, 0.5009], ["Sb", "1a", 0.7722, 0, 0.3634], ["Te", "1a", 0.2174, 0, 0.632], ["Te", "1b", 0.2775, 0.5, 0.1408], ["Te", "1b", 0.7214, 0.5, 0.8605]], "relaxed_in": "r²SCAN", "starting_structure": "a calculated one from the Open Quantum Materials Database"}, "ground_state": {"method": "r²SCAN", "program": "dft", "energy_above_hull_meV_per_atom": 8, "magnetic_order": "ferromagnetic"}, "notes_on_the_results": {"notes": ["The plasma frequency is 3.05 eV at 22° from [10−1], 2.83 along b and 2.60 at 13° from [101], with a root mean square of 2.83.", "The resistivity times λ is 26.4 × 10⁻¹⁶ Ω m² at 15° from [10−1], 29.8 along b and 36.5 at 5° from [101], with a harmonic mean of 30.4.", "The mean plasma frequency is 2.81 eV for the majority spin and 0.38 eV for the minority spin, which add in squares. In these sums the two spins have 0.30 and 0.01 states per eV and atom, with root-mean-square velocities of 4.66 and 2.87 × 10⁵ m/s. With one relaxation time, the current's spin polarisation is 96%, in favour of the majority spin."]}, "run_times": {"this_property": ["r²SCAN single point with band energies, 6 runs (6 atoms, 672 k-points, spin-polarised): from 30 s (bands at 168 k-points) to 42 s (bands at 576 k-points) on 16 vCPUs (AMD EPYC), summing to 3.8 min.", "BoltzTraP2, band interpolation and Boltzmann transport, 3 runs (6 atoms): from 6 s (7 bands, 168 irreducible k-points) to 9 s (8 bands, 1,152 irreducible k-points) on 4 vCPUs (AMD EPYC), summing to 22 s.", "Together these used 63 vCPU-minutes."]}}